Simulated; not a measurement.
{"formula": "MnPaCl6", "space_group": "P-31m", "property": "magnetic ground state among collinear orders", "method": {"name": "r²SCAN+U+rVV10 (U = 1.7 eV on Mn)", "program": "dft", "known_error": "On oxides and halides with a U in our tests, it told rightly whether a magnet has a net moment or is an antiferromagnet in 158 of 184, missed measured ordered moments by 0.3 μB on average, and gave an order to 10 of 11 that really have none."}, "notes": ["The moments are spins alone, and a site's is that within a sphere whose radius is about 0.4 of its atom's shortest bond.", "The values with spin–orbit coupling rest on a further run, with no atom moved and the spins started along c. All the others leave it out.", "Few compounds of Pa have been made, so a missing competing phase is likelier than usual.", "A partly filled 5f shell has several states in r²SCAN, and a calculation can end in one that is up to 0.1 eV per atom above the lowest, with another gap and another ranking of the magnetic orders.", "The moments on protactinium are the spins alone, without the orbital moment, which opposes the spin and is usually as large or larger. The real moments on protactinium, and their order, may be quite different, or they may vanish.", "r²SCAN puts the filled 5f levels of protactinium too high and the empty ones too low, so the real gap may be much wider than r²SCAN's, as it was by 1.5 to 2 eV in our tests of three dioxides.", "With spin–orbit coupling a gap in r²SCAN+U+rVV10 is usually too narrow, so it needn't be nearer the real one than the gap without."], "caution": "Some of these results are doubtful; see the notes after them.", "values": {"magnetic_order": "ferrimagnetic", "kind_of_order_is_decided_in_this_method": false, "net_moment_μB_per_formula_unit": 4.0, "magnetisation_T": 0.2, "site_moments_μB": {"Mn": 4.48, "Pa": -0.89, "Cl": 0.04}, "with_spin_orbit": {"sizes_of_spin_moments_μB": {"Mn": 4.48, "Pa": 0.82}, "net_spin_moment_μB_per_formula_unit": 4.06}, "without_it_on_the_same_k_points": {"sizes_of_spin_moments_μB": {"Mn": 4.48, "Pa": 0.89}, "net_spin_moment_μB_per_formula_unit": 4.0}, "list_of_orders": [{"order": "the ground state's order (spins opposed in all of the Mn–Pa pairs at 3.35 Å and none of the Mn–Mn pairs at 6.28 Å)", "energy_meV_per_magnetic_atom": -11.8}, {"order": "spins opposed in all of the Mn–Pa pairs at 3.35 Å and 2/3 of the Mn–Mn pairs at 6.28 Å", "energy_meV_per_magnetic_atom": -11.8}, {"order": "spins opposed in half of the Mn–Pa pairs at 3.35 Å and none of the Mn–Mn pairs at 6.28 Å", "energy_meV_per_magnetic_atom": -6.1}, {"order": "parallel spins", "energy_meV_per_magnetic_atom": 0}]}, "structure": {"cell": {"a": 6.289, "c": 6.66}, "sites": [["Mn", "1a", 0, 0, 0], ["Pa", "1b", 0, 0, 0.5], ["Cl", "6k", 0.3189, 0, 0.239]], "relaxed_in": "r²SCAN+U+rVV10 (U = 1.7 eV on Mn)", "starting_structure": "a calculated one from the Alexandria database"}, "ground_state": {"method": "r²SCAN+U+rVV10", "program": "dft", "energy_above_hull_meV_per_atom": 88}, "notes_on_the_results": {"notes": ["By their coarse meshes of k-points, the list's energies can be several meV off.", "The crystal's relaxation began in space group C2/m with 8 atoms in the primitive cell, and ended within 0.03 Å of the higher symmetry of space group P-31m.", "The magnetic order is undecided, since the lowest states are too close to rank with confidence. One of them has opposed spins and no net moment, and the values are for another. Spins are opposed in all of the Mn–Pa pairs at 3.33 Å.", "This is the lowest state found from ten collinear starts. The list's distances and energies, per Mn or Pa atom, are from rougher runs with fewer k-points, on the structure relaxed from parallel spins. With the two compared states relaxed and with the full k-points, this state lies 12.4 meV per Mn or Pa atom below parallel spins. The list leaves out further states, from −6.1 up."]}}